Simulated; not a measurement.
{"formula": "Na3Np3HfS8", "space_group": "R-3m", "property": "band gap", "method": {"name": "HSE06, without phonons or spin–orbit coupling", "program": "dft", "known_error": "We have no test on such magnets, and in our tests on four magnetic dioxides of actinides HSE06 missed the measured gap by 0.3 eV on average."}, "notes": ["HSE06 with spin–orbit coupling isn't set up here for magnets.", "Spin–orbit coupling, which is left out, splits a partly filled f shell, and may change this gap markedly.", "Coordinates of k are in the reciprocal axes of the conventional cell.", "The remaining notes are on the crystal's structure and ground state.", "A partly filled 5f shell has several states in r²SCAN, and a calculation can end in one that is up to 0.1 eV per atom above the lowest, with another gap and another ranking of the magnetic orders.", "The ground state's moments on neptunium are the spins alone, without the orbital moments that spin–orbit coupling brings. The real moments on neptunium, and their order, may be quite different, or they may vanish.", "r²SCAN puts the filled 5f levels of neptunium too high and the empty ones too low, so the real gap may be much wider than r²SCAN's.", "The ground state's two gaps alone don't show whether spin–orbit coupling has inverted the bands.", "r²SCAN can choose the wrong magnetic order, or give one to a crystal that really has none."], "caution": "The crystal's structure or ground state is in some doubt; see the notes after the results.", "structure": {"cell": {"a": 8.051, "c": 19.862}, "sites": [["Na", "9d", 0.5, 0, 0.5], ["Np", "9e", 0.5, 0, 0], ["Hf", "3a", 0, 0, 0], ["S", "6c", 0, 0, 0.2556], ["S", "18h", 0.1533, 0.8467, 0.0727]], "relaxed_in": "r²SCAN", "starting_structure": "a calculated one from the Alexandria database"}, "values": {"band_gap_eV": 1.1, "gap_type": "direct", "valence_top_at": "Γ", "conduction_bottom_at": "Γ", "least_direct_gap_eV": 1.1, "band_gap_with_spin_orbit_eV": null}, "ground_state": {"method": "r²SCAN", "program": "dft", "energy_above_hull_meV_per_atom": 16, "band_gap_eV": 0.37, "band_gap_with_spin_orbit_eV": 0.15, "magnetic_order": "ferromagnetic", "kind_of_order_is_decided_in_this_method": false}, "notes_on_the_results": {"notes": ["Both edges belong to the majority spin.", "The valence bands are as high at the zone-boundary point k = (0, 0, 1.5), to within 0.01 eV.", "The remaining notes are on the crystal's structure and ground state.", "The magnetic order is undecided, since the lowest states are too close to rank with confidence.", "The gap depends on the order: in r²SCAN and on the same k-points, another state, with opposed spins and no net moment, has a gap that is 0.09 eV wider.", "A run with spin–orbit coupling can settle in several states, so it was started both afresh and from the saved density of a run without the coupling. The start from the density gives the values with the coupling, since it ended 156 meV per Np atom below the fresh start, which had no gap, or one under 0.05 eV. These starts can't rule out a still lower state. Each run that read the density was on the DFT code, and its time includes a repeat of the run that saved it."]}, "run_times": {"this_property": ["HSE06 single point with band energies, 2 runs (15 atoms, 3×3×3 k-mesh, bands at 3 k-points, spin-polarised): 7.7 to 11 min each on 16 vCPUs (Intel Xeon).", "PBEsol+U single point, 2 runs (15 atoms, 2×2×2 k-mesh, spin-polarised): 35 s to 2.9 min each on 4 vCPUs (Intel Xeon).", "PBEsol+U search for the lowest filling of the orbitals (15 atoms, 2×2×2 k-mesh, spin-polarised, light settings): 2.3 min on 4 vCPUs (Intel Xeon).", "Together these used 5.3 vCPU-hours."]}}